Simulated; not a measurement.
{"formula": "Sc5HfAs6", "space_group": "C2/m", "property": "Bader charges", "method": {"name": "r²SCAN, with Bader's analysis of the density", "program": "our DFT code", "known_error": "In our tests on over 100 crystals, our DFT code's and VASP's mean charges of an element differed by 0.01 e in the median, and by about 0.3 e at most, in perchlorates, where our DFT code's match a calculation with all the electrons."}, "notes": ["A Bader charge is not an oxidation state: in a salt it's usually smaller, and in an alloy it also counts how the atoms share the space.", "Our own script averages the atoms' charges, and gives any maximum of the density on a bond between two like atoms of a non-metal or metalloid to those atoms.", "Electrons between the atoms, as in an electride, count as an atom's unless the density has a maximum there.", "The values leave out spin–orbit coupling."], "structure": {"cell": {"a": 6.685, "b": 11.571, "c": 6.68, "beta": 109.48}, "sites": [["Sc", "2a", 0, 0, 0], ["Sc", "4g", 0, 0.3326, 0], ["Sc", "4h", 0, 0.1664, 0.5], ["Hf", "2d", 0, 0.5, 0.5], ["As", "4i", 0.2519, 0, 0.7491], ["As", "8j", 0.2486, 0.3343, 0.7488]], "relaxed_in": "r²SCAN", "starting_structure": "a calculated one from the Alexandria database"}, "values": {"mean_charges_e": {"Sc": 1.66, "Hf": 1.85, "As": -1.69}, "mean_basin_volumes_Å3": {"Sc": 11.0, "Hf": 14.1, "As": 29.1}}, "ground_state": {"method": "r²SCAN", "program": "our DFT code", "energy_above_hull_meV_per_atom": 0, "magnetic_order": "none"}, "run_times": {"this_property": ["Our DFT code, r²SCAN single point with Bader charges (12 atoms, 448 k-points): 22 s on 16 vCPUs (AMD EPYC)."]}}